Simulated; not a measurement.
{"formula": "La3InC", "space_group": "Pm-3m", "property": "surface energy and work function", "of": {"face": "(1 1 1)", "termination": "half a plane of C, with La3In at 1.52 Å beneath it as cut"}, "method": {"name": "r²SCAN on a slab", "program": "dft"}, "notes": ["The cut leaves half of one plane on each side, and a face that ends in a whole plane can have very different values.", "The cut breaks 12.6 La–In (3.71 Å), 12.6 La–La (3.71 Å) and 6.3 La–C (2.63 Å) bonds per nm², for the two new faces together.", "The slab is bare and stoichiometric. A learned potential (PET-OMat) chose its cut and starting positions, from which r²SCAN relaxed it."], "caution": "Some of these results are doubtful; see the notes after them.", "values": {"surface_energy_J_per_m2": null, "work_function_eV": null}, "structure": {"cell": {"a": 5.252}, "sites": [["La", "3c", 0, 0.5, 0.5], ["In", "1a", 0, 0, 0], ["C", "1b", 0.5, 0.5, 0.5]], "relaxed_in": "r²SCAN", "starting_structure": "a calculated one from the Materials Project", "slab": {"atoms": 50, "thickness_A": 15.2, "surface_cell": {"a": 7.43, "b": 12.86, "gamma": 90.0}}}, "ground_state": {"method": "r²SCAN", "program": "dft", "energy_above_hull_meV_per_atom": 6, "magnetic_order": "none"}, "notes_on_the_results": {"notes": ["More than 3.5 Å below the face, neighbouring atoms move 0.6 Å against each other as the slab relaxes, so it may no longer be a piece of this crystal. So its figures are unreliable, and none is given as a value."], "on_the_method": {"known_error": "None applies, since it gives no value."}}, "run_times": {"this_property": ["The learned potential PET-OMat, first guess at the structure, which DFT may not use (5 atoms): 10 s on 4 vCPUs (AMD EPYC).", "The learned potential PET-OMat, screening and relaxations of candidate slabs, 3 runs (at most 112 atoms): from 51 s (1 face) to 2.4 min (7 faces) on 16 vCPUs, summing to 4.3 min.", "r²SCAN relaxation in a fixed cell, 4 runs (cell with vacuum): from 14 s (15 atoms, 49 k-points, 5 steps) to 2.0 min (50 atoms, 15 k-points, 14 steps) on 16 vCPUs, summing to 3.4 min.", "r²SCAN single point, 5 runs: from 13 s (15 atoms, 121 k-points, cell with vacuum) to 2.5 min (50 atoms, 40 k-points, cell with vacuum) on 16 vCPUs, summing to 6.6 min.", "r²SCAN single point, 3 runs (5 atoms): from 27 s (1,573 k-points) to 75 s (1,584 k-points) on 4 vCPUs (Intel Xeon), summing to 2.9 min.", "Together these used 4.0 vCPU-hours.", "These runs were for 4 cuts of its faces together."]}}